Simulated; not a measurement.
{"formula": "CdGeI4", "space_group": "C2/m", "property": "relaxed structure and formation energy", "method": {"name": "r²SCAN+rVV10", "program": "our DFT code", "known_error": "On layered crystals in our tests, it missed measured formation enthalpies by 0.08 eV per atom and volumes by 1.9% on average. Its competing phases and elements may have used any of our builds. Put on one zero, their energies agreed within 0.13 meV per atom in nine of ten, but about one magnetic run in fifty ended in another state."}, "notes": ["A learned potential took the relaxation's first steps, and DFT finished it. No distortion of lower symmetry was looked for, except any that an order of spins or orbitals brings, so the crystal may be unstable against one.", "The values with spin–orbit coupling rest on a further run, with no atom moved. All the others leave it out. In our tests on six compounds, our DFT code and VASP differed by 0.01 eV per atom on average in the coupling's effect on the formation energy.", "The hull is built from a list of measured and predicted phases of these elements, in the same method. Most of those were relaxed by a learned potential and then loosely by DFT, which in a few left the potential's cell as it was.", "A label such as I1 counts that element's sites, in the structure's order.", "The formation energy is relative to hcp Cd, diamond Ge and solid I₂.", "Our list of phases has no other structure of this formula, so none was compared.", "The gap of a halide in r²SCAN+rVV10 is typically 25 to 35% too narrow, by our tests."], "structure": {"cell": {"a": 15.664, "b": 4.237, "c": 7.322, "beta": 118.11}, "sites": [["Cd", "2a", 0, 0, 0], ["Ge", "2d", 0, 0.5, 0.5], ["I", "4i", 0.1263, 0, 0.7932], ["I", "4i", 0.3745, 0, 0.7083]], "relaxed_in": "r²SCAN+rVV10", "before_relaxation": {"source": "a calculated one, made by putting other elements into a structure from the Materials Project or the Crystallography Open Database and relaxing it with the learned potential PET-OMat", "space_group": "C2/m", "cell": {"a": 16.481, "b": 4.313, "c": 7.514, "beta": 117.02}, "sites": [["Cd", "2a", 0, 0, 0], ["Ge", "2d", 0, 0.5, 0.5], ["I", "4i", 0.1183, 0, 0.7837], ["I", "4i", 0.3827, 0, 0.7177]]}}, "values": {"formation_energy_eV_per_atom": -0.504, "energy_above_hull_meV_per_atom": 5, "cohesive_energy_eV_per_atom": 2.37, "band_gap_eV": 2.21, "gap_is_direct": false, "least_direct_gap_eV": 2.4, "density_g_per_cm3": 5.37, "volume_Å3_per_atom": 35.72, "magnetic_order": "none", "formation_energy_with_spin_orbit_eV_per_atom": -0.49, "band_gap_with_spin_orbit_eV": 2.14, "least_direct_gap_with_spin_orbit_eV": 2.29, "dimensions_of_bonding": 2, "is_polar": false, "nearest_neighbours_Å": {"Cd–I": 2.99, "Ge–I": 3.0}, "neighbours": {"Cd": "6 I (4 at 2.99 and 2 at 3.00 Å) [CdI₆ octahedron]", "Ge": "6 I at 3.00 Å [GeI₆ octahedron]", "I1": "2 Ge at 3.00 Å and 1 Cd at 3.00 Å", "I2": "2 Cd at 2.99 Å and 1 Ge at 3.00 Å"}, "lowest_mixture_of_other_formulas": [{"formula": "CdI2", "space_group": "P6_3mc", "share_of_atoms": 0.5, "formation_energy_eV_per_atom": -0.71, "structure_is_from": "the Materials Project"}, {"formula": "GeI2", "space_group": "R-3m", "share_of_atoms": 0.5, "formation_energy_eV_per_atom": -0.307, "structure_is_from": "the Materials Project"}], "energy_above_that_mixture_meV_per_atom": 5}, "notes_on_the_results": {"notes": ["Through its 6 I, Cd shares edges with 2 Cd and 4 Ge. Through its 6 I, Ge shares edges with 4 Cd and 2 Ge.", "The strongest bonds, judged by their lengths, form layers, and the shortest contact between those is I–I at 4.20 Å.", "No moments survive from a start with parallel spins.", "The band gap is indirect, from a point near k = (0, 0.08, 0.5) to a point near k = (0, 0.48, 0.5). The least direct gap lies at the zone-boundary point k = (0, 0, 0.5). Here k is in the reciprocal axes of the conventional cell."]}, "run_times": {"relaxation_and_ground_state": ["Our DFT code, r²SCAN+rVV10 single point, 2 runs (6 atoms): 4 s (36 k-points) and 9 s (48 k-points, spin-polarised) on 4 vCPUs (AMD EPYC 9R45).", "Our DFT code, r²SCAN+rVV10 relaxation, 2 runs (6 atoms): 14 s (48 k-points, 7 steps) and 24 s (200 k-points, 3 steps) on 4 vCPUs (Intel Xeon 6975P-C).", "Our DFT code, r²SCAN+rVV10 single point with band energies, 3 runs (6 atoms, 48 k-points): from 11 s (bands at 30 k-points) to 20 s (bands at 93 k-points) on 4 vCPUs (Intel Xeon), summing to 48 s.", "Our DFT code, r²SCAN+rVV10+SOC single point with band energies (6 atoms, 36 k-points, bands at 11 k-points): 21 s on 4 vCPUs (Intel Xeon 6975P-C).", "Together these used 8.0 vCPU-minutes."]}}